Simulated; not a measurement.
{"formula": "PbS3O10", "space_group": "Pbcn", "property": "relaxed structure and formation energy", "method": {"name": "r²SCAN", "program": "dft", "known_error": "On oxides and halides in our tests, it missed measured formation enthalpies by 0.07 eV per atom and volumes by 1% on average. Its competing phases and elements may have used any of our builds. Put on one zero, their energies agreed within 0.13 meV per atom in nine of ten, but about one magnetic run in fifty ended in another state."}, "notes": ["A learned potential took the relaxation's first steps, and DFT finished it. No distortion of lower symmetry was looked for, except any that an order of spins or orbitals brings, so the crystal may be unstable against one.", "The values with spin–orbit coupling rest on a further run, with no atom moved. All the others leave it out. In our tests on four compounds of Pb, formation energies lay 0.12 eV per atom below measured enthalpies on average without the coupling, and 0.03 below with it.", "The hull is built from a list of measured and predicted phases of these elements, in the same method. Most of those were relaxed by a learned potential and then loosely by DFT, which in a few left the potential's cell as it was.", "Without spin–orbit coupling, which lowers free atoms of Tl, Pb, Bi and Po, the cohesive energy is too high.", "A label such as S1 counts that element's sites, in the structure's order.", "The formation energy is relative to fcc Pb, orthorhombic S₈ and O₂ molecules.", "Our list of phases has no other structure of this formula, so none was compared.", "The gap in r²SCAN is typically 20 to 30% too narrow, by our tests.", "With spin–orbit coupling a gap in r²SCAN is usually too narrow, so it needn't be nearer the real one than the gap without."], "caution": "Some of these results are doubtful; see the notes after them.", "values": {"formation_energy_eV_per_atom": -1.356, "energy_above_hull_meV_per_atom": 0, "cohesive_energy_eV_per_atom": 4.22, "band_gap_eV": 5.6, "gap_is_direct": false, "least_direct_gap_eV": 5.66, "density_g_per_cm3": 4.0, "volume_Å3_per_atom": 13.73, "magnetic_order": "none", "formation_energy_with_spin_orbit_eV_per_atom": -1.327, "band_gap_with_spin_orbit_eV": 4.77, "least_direct_gap_with_spin_orbit_eV": 4.82, "dimensions_of_bonding": 3, "is_polar": false, "nearest_neighbours_Å": {"S–O": 1.43, "Pb–O": 2.52}, "neighbours": {"Pb": "8 O at 2.52 to 2.89 Å [2 more O at 3.19 Å]", "S1": "4 O (2 at 1.43 and 2 at 1.56 Å)", "S2": "4 O (1 at 1.43, 2 at 1.44 and 1 at 1.71 Å)", "O1, O4 and O5": "1 S at 1.43 to 1.44 Å and 1 Pb at 2.63 to 2.89 Å (S–O–Pb 135 to 146°)", "O2": "1 S at 1.44 Å and 1 Pb at 2.52 Å (S–O–Pb 152°)", "O3": "2 S at 1.56 and 1.71 Å (129° apart)"}, "lowest_mixture_of_other_formulas": [{"formula": "PbS2O7", "space_group": "P-1", "share_of_atoms": 0.714, "formation_energy_eV_per_atom": -1.435, "structure_is_from": "our own calculations"}, {"formula": "SO3", "space_group": "P2_1/c", "share_of_atoms": 0.286, "formation_energy_eV_per_atom": -1.117, "structure_is_from": "the Materials Project"}], "energy_above_that_mixture_meV_per_atom": -12}, "structure": {"cell": {"a": 11.059, "b": 8.636, "c": 8.049}, "sites": [["Pb", "4c", 0, 0.211, 0.25], ["S", "4c", 0, 0.7857, 0.25], ["S", "8d", 0.1745, 0.4302, 0.597], ["O", "8d", 0.0071, 0.13, 0.9022], ["O", "8d", 0.1037, 0.4292, 0.0992], ["O", "8d", 0.1122, 0.3236, 0.755], ["O", "8d", 0.1608, 0.3368, 0.45], ["O", "8d", 0.2052, 0.0569, 0.1623]], "relaxed_in": "r²SCAN", "before_relaxation": {"source": "a calculated one from the Materials Project", "space_group": "Pbcn", "cell": {"a": 11.241, "b": 8.78, "c": 8.251}, "sites": [["Pb", "4c", 0, 0.2163, 0.25], ["S", "4c", 0, 0.7841, 0.25], ["S", "8d", 0.1743, 0.4296, 0.5974], ["O", "8d", 0.0075, 0.1327, 0.8996], ["O", "8d", 0.1056, 0.4302, 0.1001], ["O", "8d", 0.1114, 0.3244, 0.7542], ["O", "8d", 0.1603, 0.3376, 0.4526], ["O", "8d", 0.2067, 0.06, 0.1627]]}}, "notes_on_the_results": {"notes": ["Through its 8 O, Pb shares corners with 8 S. Through its 4 O, S1 shares corners with 2 Pb and 2 S (S–O–S 129°). Through its 4 O, S2 shares corners with 3 Pb and 1 S (S–O–S 129°).", "The relaxed crystal is itself among the listed phases, one from the Materials Project, and the Materials Project or the COD lists a sample in its space group.", "No moments survive from a start with parallel spins.", "The band gap is indirect, from the zone-boundary point k = (0.5, 0.5, 0) to a point near k = (0.32, 0.5, 0.48). The least direct gap lies at a point near k = (0.3, 0.5, 0.4). Here k is in the reciprocal axes of the conventional cell.", "Its band edges weren't searched for again with spin–orbit coupling, so its gap with that may be too wide."]}, "run_times": {"relaxation_and_ground_state": ["The learned potential PET-MAD, first guess at the structure, which DFT may not use (56 atoms): 21 s on 4 vCPUs (AMD EPYC).", "r²SCAN single point, 2 runs (56 atoms): 13 s (8 k-points) and 30 s (18 k-points, spin-polarised) on 4 vCPUs (Intel Xeon 6975P-C).", "r²SCAN relaxation, 2 runs (56 atoms): 15 s (72 k-points, 2 steps) and 2.1 min (18 k-points, 10 steps) on 16 vCPUs.", "r²SCAN single point with band energies (56 atoms, 18 k-points, bands at 48 k-points): 42 s on 16 vCPUs (AMD EPYC).", "r²SCAN single point with band energies (56 atoms, 18 k-points, bands at 33 k-points): 54 s on 4 vCPUs (Intel Xeon Platinum 8488C).", "r²SCAN single point with band energies (56 atoms, 18 k-points, bands at 27 k-points): 3 s on one H100 GPU.", "r²SCAN+SOC single point with band energies (56 atoms, 8 k-points, bands at 16 k-points): 2.0 min on 16 vCPUs (Intel Xeon).", "Together these used 89 vCPU-minutes and 3 s of an H100."]}}